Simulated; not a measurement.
{"formula": "HfNiP2", "space_group": "P4/nmm", "property": "Bader charges", "method": {"name": "r²SCAN, with Bader's analysis of the density", "program": "our DFT code", "known_error": "In our tests on over 100 crystals, our DFT code's and VASP's mean charges of an element differed by 0.01 e in the median, and by about 0.3 e at most, in perchlorates, where our DFT code's match a calculation with all the electrons."}, "notes": ["Sites are numbered by element in the order of the structure's list, and are given only where an element's atoms differ by 0.05 e or more.", "A Bader charge is not an oxidation state: in a salt it's usually smaller, and in an alloy it also counts how the atoms share the space.", "Our own script averages the atoms' charges, and gives any maximum of the density on a bond between two like atoms of a non-metal or metalloid to those atoms.", "Electrons between the atoms, as in an electride, count as an atom's unless the density has a maximum there.", "The values leave out spin–orbit coupling."], "structure": {"origin_choice": 2, "cell": {"a": 3.579, "c": 8.831}, "sites": [["Hf", "2c", 0.25, 0.25, 0.2697], ["Ni", "2a", 0.75, 0.25, 0], ["P", "2b", 0.75, 0.25, 0.5], ["P", "2c", 0.25, 0.25, 0.8426]], "relaxed_in": "r²SCAN", "starting_structure": "a calculated one from the Alexandria database"}, "values": {"mean_charges_e": {"Hf": 1.81, "Ni": 0.0, "P": -0.9}, "charges_of_unlike_sites_e": {"P1": -0.7, "P2": -1.11}, "mean_basin_volumes_Å3": {"Hf": 12.4, "Ni": 10.4, "P": 16.9}}, "ground_state": {"method": "r²SCAN", "program": "our DFT code", "energy_above_hull_meV_per_atom": 48, "magnetic_order": "none"}, "run_times": {"this_property": ["Our DFT code, r²SCAN single point with Bader charges (8 atoms, 768 k-points): 22 s on 4 vCPUs (AMD EPYC)."]}}